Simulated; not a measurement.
{"material": "amorphous La₀.₇Mg₀.₃O₁.₃₅ on GaN", "family": "amorphous insulators on GaN and silicon carbide", "design": {"channel": "GaN", "host": "La", "guest": "Mg", "share": 0.3, "nitrogen": 0}, "what": "band alignment of amorphous La₀.₇Mg₀.₃O₁.₃₅ on GaN(0001)", "method": "The line-up is the mean of 10 stacks in r²SCAN, and the insulator's edges are the median of 6 vibrating cells in dielectric-dependent PBE0. All were quenched with the learned potential PET-MAD. The channel's edges are HSE06's, with spin–orbit coupling. The code is our DFT code, but for the channel's lattice and spin–orbit shift and the permittivity, which are VASP's. The interfaces are abrupt, with no interlayer. A stack has a gap if r²SCAN gives it over 0.3 eV at its one k-point. The others are averaged in, and the barriers are unsound if they are the majority. The optical permittivity is from r²SCAN in VASP.", "check_against_measurements": {"summary": "Barriers for holes were compared with 18 photoemission values from three groups, mostly of simple oxides on GaN. A change of insulator within one group's values was 0.63 eV off, against 1.03 eV for predicting no change, but among the metal oxides alone it was hardly better than predicting no change. Barriers for electrons failed the same check (1.6 eV off, no better than no change), and oxynitrides, the interface's own dipole and the other properties are unchecked.", "properties": {"barrier for holes": {"bar": "missed, with an error in a change of 0.63 eV, where 0.5 was allowed and predicting no change gives 1.03", "least_change_taken_as_resolved": "0.65 eV"}}, "failed": {"barrier for electrons": "an error in a change of 1.63 eV, against a bar of 0.50 and 1.60 for predicting no change"}}, "known_limit": "Against 12 measured cases on GaN and SiC, ten of this method's conduction edges were within about 0.8 eV, as often high as low. MgO's was about 3 eV too low, and that of an oxide of Al and Ti 1.5 eV too high. So a change in the barrier for electrons between insulators was no better than predicting none.", "caveats": ["By our own rule, a cell is partly crystallised if its cations' strongest Bragg peak is over half a perfect crystal's. Glassy ones have 0.15 to 0.4 of it, and some lie between.", "The hybrid's gaps of these glasses can miss those of real films by about 2 eV either way. Silica's is 9.9 eV against a measured 8.9 (Afanas'ev and Stesmans, 2000), and MgO's barriers on GaN are 2.3 eV for holes and 0.1 for electrons, against a measured 1.2 and 2.8 (Supardan and colleagues, 2019)."], "against_photoemission": "This very pair wasn't compared. In the check's La₂O₃ on GaN, the barrier for holes is 0.97 eV below one group's measured value. This design may miss by another amount.", "percent_of_stacks_with_a_gap": 100.0, "channel_gap_ev": 3.154, "values": {"electron_barrier_ev": 1.44, "hole_barrier_ev": 0.594, "insulator_gap_ev": 5.188, "density_g_cm3": 5.344, "optical_permittivity": 3.833}, "standard_errors_of_sampling": {"electron_barrier_ev": 0.114, "hole_barrier_ev": 0.089, "insulator_gap_ev": 0.079, "density_g_cm3": 0.05, "optical_permittivity": 0.032}, "partly_crystallised_but_counted_with_the_rest": {"stacks": "1 of 10", "cells_of_the_glass": "0 of 6"}, "definitions": "The barrier for holes is the channel's valence edge less the insulator's, and that for electrons is the insulator's conduction edge less the channel's. By our own rule, the glass's valence edge passes over one filled level for every 20 anions, which in oxides usually puts it 0.2 to 0.7 eV under the highest, and with nitrogen can put it further. Its conduction edge passes over up to as many empty levels that are spread over fewer than ten atoms.", "run_times": ["r²SCAN and HSE06 on the channel's crystal in our DFT code (4 atoms): 11 s on 16 vCPUs (Intel Xeon).", "melt, quench and vibrations of the glass with PET-MAD, 6 runs (101 atoms): 1,826 to 1,907 s each on 4 vCPUs (AMD EPYC).", "r²SCAN relaxation of the glass in our DFT code, 6 runs (101 atoms): 114 to 884 s each on 16 vCPUs (AMD EPYC, Intel Xeon).", "levels of the glass in our DFT code, once with HSE06 and twice with dielectric-dependent PBE0, 6 runs (101 atoms): 288 to 979 s each on 16 vCPUs (AMD EPYC, Intel Xeon).", "melt and quench of the insulator on the channel with PET-MAD, 10 runs (278 atoms): 1,126 to 1,823 s each on 16 vCPUs (AMD EPYC, Intel Xeon).", "r²SCAN relaxation of the stack in our DFT code, 10 runs (368 atoms): 486 to 1,541 s each on 16 vCPUs (Intel Xeon)."]}